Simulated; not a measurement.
{"property": "core-level binding energies and their shifts (XPS)", "surface": "bare TiN(100)", "species": "MoF6 (molybdenum hexafluoride), adsorbed whole. 4 of its F are each bonded to 1 Ti of the surface; its Mo is bonded to 1 N of the surface.", "structure_from": "r²SCAN+rVV10 in our DFT code relaxed it, after a search with a learned potential. It's the lowest structure found in which the adsorbate stays whole, and its reactions, which may lead lower, weren't searched for. In that functional it lies at -4.94 eV from the clean slab and the free adsorbate.", "series": ["Core levels after adsorption of compounds of Mo on bare TiN(100), changing the ligands", "Core levels after adsorption of the compounds MF6 on bare TiN(100), changing the central atom M", "Core levels after adsorption of MoF6 on the bare (100) faces of cubic nitrides and carbides, changing the compound", "Core levels after adsorption of MoF6 on the metals, nitrides and oxides that meet in selective deposition, changing the surface"], "slab": "The slab was cut from the bulk crystal, with 4 atomic layers. The lowest 2 are held at the bulk's places. Here its cell has 52 Ti, 52 N, Mo and 6 F in all, on 1.16 nm², which makes 0.86 of the added species per nm².", "definition": "A binding energy is the energy that takes one electron out of that atom's core shell, with the other electrons relaxed and the nuclei held, as in the main line of an X-ray photoelectron spectrum (XPS). It counts from the Fermi level. For a shift from a gas, the clean face's work function is added. A shift is this line less the other, so that a positive one is a higher binding energy. Its initial-state part is the change in the depth of the shell's Kohn–Sham level without a hole, and its final-state part is the rest, which is negative where the hole is better screened. Satellites, multiplets and vibrations are left out.", "method": "Plane-wave PAW DFT in VASP 6.6.1, in r²SCAN, RPBE and PBEsol, all on that one structure, with a cutoff of 450 eV, real-space projectors, Gaussian smearing of 0.15 eV, a Γ-centred 3×3 mesh, and the Coulomb kernel cut off across the vacuum. The PAW files are Ti_sv, N_GW, Mo_sv and F. Each energy is the difference of two self-consistent total energies, with and without the hole (ΔSCF). The hole is spherical and has no spin, and the rest of the core is frozen. The runs have no spin. The electron goes to the Fermi level. Our own classical correction, for a charge and its mirror image with the calculated dipole, takes out the repulsion of the hole's periodic images. Charges are Bader's, from critic2, and count the hole's own. They're only a rough guide to a shift, since a hole makes its atom's basin swell, and the border between two atoms of one element moves easily. So a species' gain of Bader electrons overstates what the hole draws from the slab, most of all where its atom is bonded to the surface. A bond here is a distance within about 0.4 Å of the sum of two covalent radii.", "scale": "The calculation gives only differences, so each functional is made to match one measured line of each element, which no shift depends on: Mo 3d5/2 at 227.9 eV from the Fermi level in molybdenum (as given by the X-Ray Data Booklet); F 1s at 694.31 eV in HF gas (as given by Beach, 1985); Ti 2p3/2 at 453.8 eV from the Fermi level in titanium (as given by the X-Ray Data Booklet); N 1s at 405.52 eV in NH3 gas (as given by Jana and Herbert, 2023).", "known_errors": "Our lab check was on faces of metals, clean and with atoms or small molecules. r²SCAN missed 19 measured shifts of the substrate's own top atoms by 0.07 eV on average, or 20% of their mean size (RPBE by 0.06 eV and PBEsol by 0.06 eV), and by 0.1 at most, and had the right sign in 15 of the 15 of 0.2 eV or more. It missed 34 binding energies by 0.20 eV on average, or 0.05% (RPBE by 0.26 eV and PBEsol by 0.27 eV), and by 0.7 at most. In a change of those from one species or surface to another it missed by 0.29 eV, or 23% of the changes' mean size. That met our own marks. It had no case like this one, with such a species on this sort of substrate, so these values' errors may be larger. A transition metal's own line in a compound is less sure: r²SCAN missed 6 measured shifts of Ti, Cr, Fe and Co between gases by 0.45 eV on average, or 18% (HSE06 by 0.30 eV). The scale of Mo and Ti is set in a metallic crystal, and carries over to other materials less well. On such scales r²SCAN's binding energies of gases were off from measurements by -0.1 to +0.1 eV for Sn, -1.2 to -0.3 eV for Ti, -1.1 to -0.3 eV for Cr, +0.3 to +0.4 eV for Fe and +0.2 to +0.9 eV for Co (at most 0.3%), and no other element was tested. A distance between such a line and another element's has that error too, and shifts between like compounds should be surer. On the molecules by which we chose the PAW files, r²SCAN's shifts differed on average from those of all-electron PySCF, whose whole core relaxes, by 0.17 eV for Mo (3%; 4 molecules; 0.04 eV in the final-state part alone), 0.03 eV for F (3%; 8 molecules; 0.01 eV in the final-state part alone), 0.09 eV for Ti (3%; 3 molecules; 0.10 eV in the final-state part alone) and 0.04 eV for N (1%; 8 molecules; 0.02 eV in the final-state part alone). In tests on Al, Cu or Ru, a line moved by 0.02 eV on average and 0.07 at most with the holes twice as far apart, at the same coverage (6 holes, in PBEsol); by 0.01 eV on average and 0.02 at most with a finer k-mesh (6 holes, in PBEsol); by 0.04 eV on average and 0.14 at most with a cutoff of 600 eV and exact projectors (6 holes, in r²SCAN). At the top of a tall species the holes' distance moved one by 0.11 eV. No thicker slab of a metal was tested. No shift of a surface species from a free molecule was checked against measurements, and such a one also has the error of the face's vacuum level. The lines are for this coverage, and include the field of the species in the other cells. In three PBEsol tests outside metals, a quarter of the coverage moved a line by 0.14 to 0.37 eV, or 14 to 27% of the species' change to the vacuum level. A line also depends on its structure: bonds 0.02 Å shorter moved one molecule's Hf 4f by 0.22 eV.", "substrate": {"about": "Its own lines are of a hole in a supercell of 128 atoms of the bulk crystal, at the slab's calculated lattice. The scales' crystals have lattices of their own, so even a pure metal's line can differ a little from the one that sets its scale.", "binding_energy_eV": {"Ti 2p3/2": {"r²SCAN": 454.73, "RPBE": 454.75, "PBEsol": 454.76}, "N 1s": {"r²SCAN": 397.22, "RPBE": 397.22, "PBEsol": 397.43}}, "clean_face's_work_function_eV": {"r²SCAN": 2.71, "RPBE": 2.63, "PBEsol": 2.91}, "work_function_with_the_species_in_r²SCAN_eV": 5.09}, "lines": [{"line": "Mo 3d5/2", "atom": "Mo1", "which_is": "Mo in MoF6, bonded to 6 F, and to N of the surface", "atoms_like_it_with_itself": 1, "bond_lengths_ang": {"F": [1.9, 1.9, 2.06, 2.06, 2.1, 2.11], "surface N": [2.11]}, "height_over_the_clean_face's_outermost_heavy_atom_ang": 2.1, "binding_energy_eV": {"r²SCAN": 230.12, "RPBE": 230.05, "PBEsol": 230.08}, "shifts": [{"from": "free MoF6's Mo bonded to 6 F", "eV": {"r²SCAN": -10.85, "RPBE": -10.25, "PBEsol": -9.93}, "initial-state_part_in_r²SCAN_eV": -6.39, "final-state_part_in_r²SCAN_eV": -4.46}], "in_r²SCAN": {"bader_charge_without_and_with_the_hole_e": [2.31, 1.95], "species'_gain_of_bader_electrons_with_the_hole": 1.15, "correction_for_the_hole's_images_already_included_eV": 0.0}}, {"line": "F 1s", "atom": "F2", "which_is": "F in MoF6, bonded to Mo, and to Ti of the surface", "atoms_like_it_with_itself": 4, "bond_lengths_ang": {"Mo": [2.06], "surface Ti": [2.01]}, "height_over_the_clean_face's_outermost_heavy_atom_ang": 2.0, "binding_energy_eV": {"r²SCAN": 684.42, "RPBE": 684.37, "PBEsol": 684.5}, "shifts": [{"from": "free MoF6's F bonded to Mo", "eV": {"r²SCAN": -6.02, "RPBE": -5.88, "PBEsol": -5.69}, "initial-state_part_in_r²SCAN_eV": -3.64, "final-state_part_in_r²SCAN_eV": -2.38}], "in_r²SCAN": {"bader_charge_without_and_with_the_hole_e": [-0.68, -0.02], "species'_gain_of_bader_electrons_with_the_hole": 0.6, "range_of_the_like_atoms'_initial-state_shifts_from_this_one_eV": [-0.04, 0.06], "correction_for_the_hole's_images_already_included_eV": -0.01}}, {"line": "F 1s", "atom": "F3", "which_is": "F in MoF6, bonded to Mo", "atoms_like_it_with_itself": 1, "bond_lengths_ang": {"Mo": [1.9]}, "height_over_the_clean_face's_outermost_heavy_atom_ang": 3.9, "binding_energy_eV": {"r²SCAN": 682.74, "RPBE": 682.87, "PBEsol": 682.97}, "shifts": [{"from": "free MoF6's F bonded to Mo", "eV": {"r²SCAN": -7.69, "RPBE": -7.39, "PBEsol": -7.22}, "initial-state_part_in_r²SCAN_eV": -5.2, "final-state_part_in_r²SCAN_eV": -2.49}], "in_r²SCAN": {"bader_charge_without_and_with_the_hole_e": [-0.61, 0.02], "species'_gain_of_bader_electrons_with_the_hole": 0.83, "correction_for_the_hole's_images_already_included_eV": -0.12}}, {"line": "F 1s", "atom": "F4", "which_is": "F in MoF6, bonded to Mo", "atoms_like_it_with_itself": 1, "bond_lengths_ang": {"Mo": [1.9]}, "height_over_the_clean_face's_outermost_heavy_atom_ang": 2.7, "binding_energy_eV": {"r²SCAN": 683.29, "RPBE": 683.35, "PBEsol": 683.46}, "shifts": [{"from": "free MoF6's F bonded to Mo", "eV": {"r²SCAN": -7.14, "RPBE": -6.9, "PBEsol": -6.73}, "initial-state_part_in_r²SCAN_eV": -4.66, "final-state_part_in_r²SCAN_eV": -2.48}], "in_r²SCAN": {"bader_charge_without_and_with_the_hole_e": [-0.62, 0.01], "species'_gain_of_bader_electrons_with_the_hole": 0.71, "correction_for_the_hole's_images_already_included_eV": -0.03}}, {"line": "Ti 2p3/2", "atom": "Ti5", "which_is": "surface Ti bonded to 5 N, and to F of the species", "atoms_like_it_with_itself": 4, "bond_lengths_ang": {"N": [2.09, 2.13, 2.14, 2.15, 2.16], "species F": [2.01]}, "height_over_the_clean_face's_outermost_heavy_atom_ang": 0.0, "binding_energy_eV": {"r²SCAN": 454.97, "RPBE": 454.95, "PBEsol": 454.94}, "shifts": [{"from": "the substrate's own line", "eV": {"r²SCAN": 0.24, "RPBE": 0.2, "PBEsol": 0.19}, "initial-state_part_in_r²SCAN_eV": 0.22, "final-state_part_in_r²SCAN_eV": 0.02}], "in_r²SCAN": {"bader_charge_without_and_with_the_hole_e": [1.88, 1.52], "range_of_the_like_atoms'_initial-state_shifts_from_this_one_eV": [-0.01, 0.37], "correction_for_the_hole's_images_already_included_eV": 0.0}}, {"line": "N 1s", "atom": "N6", "which_is": "surface N bonded to 5 Ti, and to Mo of the species", "atoms_like_it_with_itself": 1, "bond_lengths_ang": {"Ti": [2.03, 2.13, 2.13, 2.21, 2.22], "species Mo": [2.11]}, "height_over_the_clean_face's_outermost_heavy_atom_ang": 0.0, "binding_energy_eV": {"r²SCAN": 397.25, "RPBE": 397.29, "PBEsol": 397.51}, "shifts": [{"from": "the substrate's own line", "eV": {"r²SCAN": 0.03, "RPBE": 0.07, "PBEsol": 0.08}, "initial-state_part_in_r²SCAN_eV": 0.06, "final-state_part_in_r²SCAN_eV": -0.03}], "in_r²SCAN": {"bader_charge_without_and_with_the_hole_e": [-1.71, -1.45], "correction_for_the_hole's_images_already_included_eV": 0.0}}], "agreement_of_the_functionals": {"shifts_whose_sign_they_agree_on": 5, "shifts_whose_sign_they_disagree_on": 0, "other_shifts_within_0.1_eV_of_zero_in_one_or_more": 1, "their_mean_span": "0.37 eV, or 7% of the shifts' mean size"}, "clean_face's_top_atoms'_binding_energies_in_r²SCAN_eV": ["N bonded to 5 Ti, 0.0 Å deep: 396.83", "Ti bonded to 5 N, 0.2 Å deep: 454.80", "N bonded to 6 Ti, 2.2 Å deep: 397.44", "Ti bonded to 6 N, 2.2 Å deep: 454.55"], "structure": {"about": "In Å, with z along the outward normal. The atoms with lines are numbered, and the rest of the species and the slab's nearest atoms follow.", "cell_ang": [[10.77, 0.0, 0.0], [0.0, 10.77, 0.0], [0.0, 0.0, 21.0]], "atoms": ["Mo1 0.00 0.00 0.00", "F2 2.00 -0.47 -0.10", "F3 -0.27 -0.32 1.85", "F4 1.01 1.49 0.60", "Ti5 1.90 0.03 -2.03", "N6 -0.19 -0.34 -2.07", "F -1.98 -0.69 -0.13", "F 0.14 -2.10 -0.12", "F -1.20 1.67 -0.08", "Ti 0.21 -2.52 -2.06", "Ti -2.37 -0.80 -2.07", "Ti -0.65 1.73 -2.01", "Ti -0.20 -0.35 -4.11", "N 3.95 0.46 -2.10", "N 2.29 -2.07 -2.17", "N 1.86 0.03 -4.18", "N 1.46 2.15 -2.14", "N -2.74 1.29 -2.18", "N -1.06 3.80 -2.10", "N -1.89 -2.88 -2.12", "N -0.64 1.70 -4.18", "Ti 4.36 -1.62 -2.22", "Ti 3.51 2.53 -2.21", "Ti 3.90 0.45 -4.23", "N 0.19 -2.44 -4.17", "N -2.28 -0.79 -4.18", "Ti 2.24 -2.02 -4.23", "Ti 1.42 2.08 -4.22", "N -4.37 -1.21 -2.08", "N 0.61 -4.52 -2.07", "Ti -3.13 3.36 -2.22"]}, "run_times": ["the ground state of a slab in VASP, in PBEsol and then RPBE and then r²SCAN (111 atoms): 2,366 s on 16 vCPUs (AMD EPYC).", "a core hole of a slab in VASP, in PBEsol and then RPBE and then r²SCAN, 6 runs (111 atoms): 1,977 to 5,094 s each on 16 vCPUs (AMD EPYC, Intel Xeon)."]}